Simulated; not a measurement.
{"material": "amorphous Si₇₂H₂₃N₅ at 2.195 g/cm³", "nominal_atomic_percent": {"H": 23.0, "N": 5.0, "Si": 72.0}, "how_its_cells_were_made": "Learned potentials (NEPs) cooled 6 melts of about 121 atoms (starting temperature 2000 to 2300 K) at 4.3 to 73 K/ps, at the stated density. Of several coolings of each, the amorphous one of lowest energy was annealed by the learned potential PET-MAD. The amorphous ones were 6 from NEP89. VASP, in r²SCAN+rVV10 without spin, then relaxed each glass's atoms at 0 K. Springs hindered gas molecules from forming while it was hot. The density is an input. So fast a quench leaves far more dangling bonds than a real film has, and the composition may really crystallise or unmix.", "cell": "Number 2 of 6. One cell's values scatter about the glass's.", "atoms_in_the_cell": {"H": 28, "N": 6, "Si": 87}, "structure": {"method": "A learned potential's quench, last relaxed in r²SCAN+rVV10 by our DFT code.", "cubic_cell_side_angstrom": 12.458, "positions_angstrom": {"H": [[8.88, 11.86, 5.3], [7.03, 2.91, 10.13], [8.21, 8.48, 0.68], [5.24, 8.42, 9.51], [9.44, 10.95, 7.24], [8.3, 9.95, 9.26], [8.87, 0.09, 1.44], [7.17, 1.49, 2.63], [10.45, 8.02, 8.06], [6.16, 1.1, 11.66], [6.01, 11.7, 10.75], [6.55, 12.36, 6.94], [7.87, 2.17, 0.35], [1.58, 2.06, 0.55], [5.55, 6.02, 7.79], [10.45, 11.81, 4.11], [11.31, 0.55, 1.14], [7.97, 11.72, 10.25], [8.49, 8.85, 6.68], [5.7, 1.5, 8.7], [11.11, 10.39, 6.53], [6.38, 5.23, 9.73], [9.02, 10.09, 11.52], [4.63, 11.68, 9.0], [8.68, 1.52, 4.87], [4.39, 6.02, 9.45], [10.03, 0.93, 3.14], [4.56, 4.08, 7.88]], "N": [[8.9, 4.39, 12.01], [7.11, 7.48, 10.97], [5.88, 8.45, 6.95], [7.88, 6.84, 8.26], [10.17, 2.88, 1.4], [7.43, 9.51, 9.0]], "Si": [[11.49, 7.77, 9.11], [4.16, 0.29, 1.43], [12.42, 4.56, 5.27], [4.07, 1.66, 3.28], [2.87, 9.47, 5.45], [1.62, 7.85, 0.46], [1.28, 1.42, 11.69], [5.69, 9.29, 2.7], [3.65, 10.76, 8.31], [10.12, 1.5, 10.77], [6.08, 4.25, 1.44], [0.56, 1.73, 3.37], [3.74, 5.46, 10.67], [8.2, 5.23, 0.94], [11.72, 0.35, 11.95], [7.81, 11.42, 4.39], [2.45, 1.64, 8.71], [5.91, 11.21, 1.38], [4.87, 9.82, 6.59], [2.94, 6.26, 3.68], [12.08, 10.66, 11.38], [11.14, 1.43, 6.94], [6.22, 3.73, 5.39], [3.9, 0.47, 5.26], [10.23, 9.44, 12.1], [0.78, 9.16, 8.63], [10.59, 4.76, 8.75], [7.48, 8.43, 7.67], [11.37, 10.79, 3.56], [8.63, 0.35, 9.5], [2.85, 2.15, 6.5], [9.39, 2.45, 5.78], [7.08, 2.03, 8.92], [1.41, 5.03, 10.61], [10.97, 1.67, 2.29], [0.94, 8.49, 6.35], [12.01, 5.63, 1.82], [2.96, 8.78, 9.44], [1.18, 4.83, 3.33], [10.65, 7.32, 11.21], [11.22, 2.57, 9.01], [10.06, 4.45, 2.23], [10.23, 11.96, 7.99], [8.21, 9.3, 3.44], [2.4, 11.28, 1.86], [5.89, 11.73, 5.75], [7.48, 6.23, 9.84], [5.57, 10.58, 11.61], [5.17, 5.9, 2.89], [1.6, 10.11, 0.02], [9.42, 5.39, 10.68], [12.23, 11.2, 9.06], [9.9, 7.99, 4.59], [1.65, 12.07, 7.91], [6.42, 8.91, 10.28], [10.23, 9.46, 1.99], [3.3, 9.58, 3.2], [0.18, 5.82, 8.74], [8.75, 5.54, 7.46], [6.56, 5.95, 4.8], [3.29, 10.52, 11.0], [7.74, 3.4, 7.12], [7.66, 12.43, 2.3], [1.62, 8.01, 2.78], [4.15, 4.01, 6.44], [4.61, 3.74, 12.09], [6.08, 2.77, 3.23], [8.87, 6.06, 5.22], [2.0, 11.6, 5.59], [0.56, 2.32, 5.7], [0.91, 11.91, 3.52], [5.31, 6.86, 6.6], [11.59, 7.69, 2.87], [5.37, 7.52, 1.27], [4.73, 1.45, 11.92], [10.18, 4.28, 4.56], [11.47, 9.43, 5.47], [0.98, 6.17, 6.63], [3.12, 0.43, 10.62], [3.21, 6.1, 5.98], [2.3, 3.01, 2.52], [7.39, 7.33, 0.21], [9.19, 2.76, 12.43], [3.5, 6.6, 0.23], [0.89, 2.86, 9.92], [0.09, 6.29, 12.12], [2.61, 4.35, 0.6]]}}, "density": {"method": "It's an input.", "g_per_cm3": 2.2}, "pressure": {"method": "The static pressure at that density, in r²SCAN+rVV10 by our DFT code.", "known_error": "It was within 1.5 GPa of VASP's in 19 films. It depends on the quench, and isn't a prediction of a deposited film's stress.", "gpa": 3.0}, "thermal_conductivity": {"method": "Calculated by the harmonic theory of Allen and Feldman, in r²SCAN+rVV10 without spin, by our plane-wave PAW DFT code. That relaxed the cell's atoms again at its volume, to 0.003 eV/Å, and found its force constants by perturbation theory, at 500 eV and the k-point (¼, ¼, ¼). They were interpolated to 4×4×4 wavevectors. The long-ranged forces of the Born charges are left out in this cell, where the filled and empty levels at that k-point, which may be a defect's, lie within 0.5 eV, and the levels there are smeared by 0.05 eV. A mode's diffusivity sums its couplings to the others by the heat flux, and we gave that sum's delta function a Gaussian's standard deviation of 1.2 meV, which is four spacings of the lower half of the modes. The modes have Bose–Einstein statistics, and the structure is frozen at every temperature. Anharmonicity, the long free paths of sound waves, any electrons' heat and a film's interfaces are left out.", "known_error": "It failed its check, and can read far too low. For 17 films of silicon nitride, silicon and carbon at room temperature, it gave a median 0.7 of the measured value, and 0.4 to 1.0 for eight in ten. It told them apart no better than one constant does. Hydrogenated silicon came out at a third of the measured value, and a bulk diamond-like carbon at under a tenth. Three carbon films read 0.8 to 1.5 at room temperature, and 0.4 to 0.9 at 100 K.", "at_300_k_w_per_m_k": 0.581, "along_x_y_and_z_at_300_k_w_per_m_k": [0.587, 0.568, 0.587], "by_temperature_w_per_m_k": {"100 K": 0.357, "150 K": 0.458, "200 K": 0.519, "250 K": 0.556, "300 K": 0.581, "400 K": 0.608, "500 K": 0.622, "600 K": 0.631}}, "run_times": ["r²SCAN+rVV10 relaxation, perturbation theory and Allen–Feldman sums in our DFT code (121 atoms): 1,903 s on 16 vCPUs (AMD EPYC)."]}